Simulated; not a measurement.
{"formula": "Nd2O2Se", "space_group": "P-3m1", "property": "Seebeck coefficient against doping and temperature", "of": {"carriers": "electrons"}, "method": {"name": "Boltzmann equation at a constant relaxation time, on HSE06's bands without spin–orbit coupling, as our own script fitted them to its levels and r²SCAN's", "program": "Our DFT code and BoltzTraP2 26.3.1", "known_error": "In our only tests with gaps over 1 eV in r²SCAN, on three oxides and TiCoSb, whose gaps reach 2.2 eV, it fell short of all 14 measured coefficients, typically by a third. Those tests were with spin–orbit coupling."}, "notes": ["BoltzTraP2 interpolated the bands from 222 k-points that symmetry leaves distinct, and misses further points near the edges by about 2 meV.", "Each mass is that of one parabolic band with as many electrons and the same conductivity or Seebeck coefficient.", "The values without an axis are for grains of all orientations side by side.", "While one sign of carrier conducts, the coefficient depends on how the relaxation time changes with energy, and not on its length. The second set of values has scattering in proportion to the density of states, which in doped crystals missed measurements by more, nearly always falling short, and sometimes had the wrong sign.", "The highest power factor is sought among the dopings of 10¹⁷ to 10²¹ per cm³ that give the coefficient the carriers' own sign, and leave the Fermi level within 0.5 eV of the gap.", "Doping only moves the Fermi level in the static crystal's bands, which is crude at 10²¹ per cm³. Phonon drag and polarons are left out, and whether the crystal can be so doped or so heated isn't calculated.", "The remaining notes are on the crystal's structure and ground state.", "Nd is calculated as trivalent, with its 4f electrons held in the core, so their moment and levels are left out. Its PAW file is pslibrary's, regenerated with an added f projector that was set by agreement with VASP.", "The gap in r²SCAN is usually too narrow, but the 4f levels that are left out, above all Pr's and Tb's, can really lie inside a wide gap, and make the real one narrower still."], "caution": "Some of these results are doubtful; see the notes after them.", "structure": {"cell": {"a": 4.005, "c": 7.042}, "sites": [["Nd", "2d", "1/3", "2/3", 0.2885], ["O", "2d", "1/3", "2/3", 0.6255], ["Se", "1a", 0, 0, 0]], "relaxed_in": "r²SCAN", "starting_structure": "a measured one from the Crystallography Open Database"}, "values": {"net_doping_per_cm3": [1e+18, 1e+19, 1e+20, 1e+21], "seebeck_coefficient_microvolt_per_K": {"300 K": [-487, -291, -119, -31], "600 K": [-578, -381, -193, -63], "900 K": [-634, -436, -244, -95]}, "seebeck_coefficient_with_scattering_by_density_of_states_microvolt_per_K": {"300 K": [-435, -243, -83, -5], "600 K": [-525, -328, -145, -15], "900 K": [-575, -378, -186, -30]}, "seebeck_coefficient_by_axis_microvolt_per_K": {"a": {"300 K": [-486, -291, -118, -29], "600 K": [-577, -380, -192, -60], "900 K": [-632, -434, -242, -90]}, "c": {"300 K": [-488, -293, -120, -34], "600 K": [-581, -384, -196, -71], "900 K": [-641, -443, -252, -107]}}, "conductivity_over_relaxation_time_1e18_per_ohm_m_s": {"300 K": [0.046, 0.46, 4.5, 36], "600 K": [0.044, 0.44, 4.3, 35], "900 K": [0.041, 0.41, 4.0, 33]}, "conductivity_over_relaxation_time_by_axis_1e18_per_ohm_m_s": {"a": {"300 K": [0.051, 0.51, 4.9, 39], "600 K": [0.048, 0.48, 4.7, 37], "900 K": [0.045, 0.45, 4.4, 35]}, "c": {"300 K": [0.037, 0.37, 3.6, 31], "600 K": [0.036, 0.35, 3.5, 31], "900 K": [0.034, 0.34, 3.4, 30]}}, "fermi_level_above_the_conduction_band_bottom_eV": {"300 K": [-0.08, -0.02, 0.07, 0.34], "600 K": [-0.22, -0.1, 0.04, 0.32], "900 K": [-0.38, -0.2, 0.0, 0.3]}, "conductivity_mass_in_electron_masses": {"300 K": [0.61, 0.61, 0.63, 0.78], "600 K": [0.64, 0.64, 0.66, 0.8], "900 K": [0.68, 0.69, 0.7, 0.85]}, "seebeck_mass_in_electron_masses": {"300 K": [0.95, 0.95, 0.96, 1.0], "600 K": [0.96, 0.96, 0.97, 1.1], "900 K": [0.99, 0.99, 1.0, 1.1]}, "highest_power_factor_over_relaxation_time_1e10_W_per_m_K2_s": {"300 K": 6.4, "600 K": 17, "900 K": 31}, "doping_at_that_power_factor_per_cm3": {"300 K": 8e+19, "600 K": 2e+20, "900 K": 5e+20}, "seebeck_coefficient_at_that_power_factor_microvolt_per_K": {"300 K": -136, "600 K": -136, "900 K": -134}, "gap_of_these_bands_eV": 3.13}, "ground_state": {"method": "r²SCAN", "program": "our DFT code", "energy_above_hull_meV_per_atom": 0, "magnetic_order_without_4f_moments": "none"}, "notes_on_the_results": {"notes": ["The bands are r²SCAN's, corrected by a fit to HSE06's own levels at 60 k-points. Near the edges the fit misses a point that is left out of it by about 2 meV, on average.", "The bands have a gap of 3.13 eV, against a gap of 2.51 eV in r²SCAN. The 4f electrons of Nd are held in the core. That leaves out their moments, which would scatter the carriers, and their levels, which may lie in the gap and trap them.", "Within 0.3 eV of their bottom, the conduction bands have minima at K (2 valleys). Valleys with a barrier of under 15 meV between them count as one.", "These bands leave out spin–orbit coupling, which our DFT code can't give with the PAW files that we made to hold 4f in the core. It would change the coefficient wherever it splits or moves a band's edge. In VASP's r²SCAN, the bands have a gap of 2.37 eV with it, and a gap of 2.52 eV without.", "The remaining notes are on the crystal's structure and ground state.", "Learned potentials relaxed some other structures of this formula and put them higher, and DFT didn't calculate them, so one may still be lower."]}, "run_times": {"this_property": ["Our DFT code, r²SCAN single point with band energies, 5 runs (5 atoms, 144 k-points): from 6 s (bands at 12 k-points) to 10 s (bands at 96 k-points) on 4 vCPUs (Intel Xeon), summing to 41 s.", "Gaussian-process model of a hybrid's correction to the bands, 3 runs: 1 s each on 4 vCPUs (AMD EPYC), summing to 3 s.", "Our DFT code, HSE06 single point with band energies, 2 runs (5 atoms, 75 k-points, light settings): 2.0 min (bands at 20 k-points) and 2.9 min (bands at 28 k-points) on 16 vCPUs (Intel Xeon).", "BoltzTraP2, band interpolation and Boltzmann transport (5 atoms, 4 bands, 222 irreducible k-points): 5 s on 4 vCPUs (AMD EPYC).", "BoltzTraP2, band interpolation and search for valleys (5 atoms, 4 bands, 222 irreducible k-points): 3 s on 4 vCPUs (AMD EPYC).", "Together these used 81 vCPU-minutes."]}}